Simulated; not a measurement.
{"formula": "Pd9InSn2", "space_group": "P4/mmm", "property": "electric field gradients and quadrupole couplings", "method": {"name": "r²SCAN", "program": "our DFT code", "known_error": "In our tests on 74 crystals, 83 quadrupole couplings of various elements lay typically 10% from the measured ones, and within 25% four times in five, though small ones can be far off."}, "notes": ["The gradients are for atoms at rest. Vzz is the tensor's principal value of largest size. A coupling is the size of eQVzz/h, for the isotope's tabulated quadrupole moment Q (Stone, IAEA, INDC(NDS)-0833, 2021). A site's number counts its element's sites in the structure's order.", "Spin–orbit coupling is left out, which can move the gradients at and beside In and Sn. In our tests it moved some heavy elements' by next to nothing, and Bi's in Bi₂Se₃ by over half."], "caution": "Some of these results are doubtful; see the notes after them.", "structure": {"cell": {"a": 3.999, "c": 12.013}, "sites": [["Pd", "1a", 0, 0, 0], ["Pd", "2e", 0, 0.5, 0.5], ["Pd", "2g", 0, 0, 0.3346], ["Pd", "4i", 0, 0.5, 0.168], ["In", "1c", 0.5, 0.5, 0], ["Sn", "2h", 0.5, 0.5, 0.3321]], "relaxed_in": "r²SCAN", "starting_structure": "a calculated one from the Alexandria database"}, "values": {"sites": {"Pd1": {"Vzz_1e21_V_per_m2": -5.89, "asymmetry": 0.0, "isotope": "105Pd", "quadrupole_coupling_size_MHz": 94.1, "highest_NQR_line_MHz": 28.2}, "Pd2": {"Vzz_1e21_V_per_m2": -8.13, "asymmetry": 0.06, "isotope": "105Pd", "quadrupole_coupling_size_MHz": 130, "highest_NQR_line_MHz": 38.9}, "Pd3": {"Vzz_1e21_V_per_m2": -7.61, "asymmetry": 0.0, "isotope": "105Pd", "quadrupole_coupling_size_MHz": 122, "highest_NQR_line_MHz": 36.5}, "Pd4": {"Vzz_1e21_V_per_m2": -6.47, "asymmetry": 0.06, "isotope": "105Pd", "quadrupole_coupling_size_MHz": 103, "highest_NQR_line_MHz": 30.9}, "In": {"Vzz_1e21_V_per_m2": 0.79, "asymmetry": 0.0, "Vzz_axis": "along c", "isotope": "115In", "quadrupole_coupling_size_MHz": 14.7, "highest_NQR_line_MHz": 2.45}, "Sn": {"Vzz_1e21_V_per_m2": -0.28, "asymmetry": 0.0}}}, "ground_state": {"method": "r²SCAN", "program": "our DFT code", "energy_above_hull_meV_per_atom": 12, "magnetic_order": "none"}, "notes_on_the_results": {"notes": ["At In, a coarser mesh of k-points changes the gradient by 23%.", "By Löwdin's projections, In's p orbital along the axis of Vzz holds 0.67 electrons, and the two across it 0.67 each on average. These counts move charge from anions to cations, so they compare only between sites with like neighbours, and to about 0.03 electron. In our tests an imbalance of under 0.2 electron followed the gradient poorly.", "The gradient at Pd1, Pd2, Pd3 and Pd4 is what is left of large parts that cancel. In our repeats of gradients over 0.3 × 10²¹ V/m² that passed our other checks, our DFT code's and VASP's sizes differed by over a quarter at 3 of 36 sites of Pd and 12 of 55 of Pt.", "At Pd1, Pd2, Pd3, Pd4 and Sn, a coarser mesh of k-points may change the gradient by up to a quarter, or by 0.04 × 10²¹ V/m² where it is small."]}, "run_times": {"this_property": ["Our DFT code, r²SCAN single point with electric field gradients (12 atoms, 968 k-points): 11 s on 16 vCPUs (AMD EPYC).", "Our DFT code, r²SCAN single point with electric field gradients (12 atoms, 486 k-points): 20 s on 4 vCPUs (AMD EPYC).", "Our DFT code, r²SCAN single point (12 atoms, 486 k-points): 41 s on 4 vCPUs (Intel Xeon).", "Together these used 7.0 vCPU-minutes."]}}